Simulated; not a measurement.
{"material": "amorphous Co₇₂Si₁₈Ta₁₀", "nominal_atomic_percent": {"Co": 72.0, "Si": 18.0, "Ta": 10.0}, "how_its_cells_were_made": "The learned potential PET-OMat-S 1.0 cooled 4 melts of about 100 atoms (starting temperature 2000 to 2200 K) at 21 to 71 K/ps, with its pressure corrected to DFT's, to 45% of their starting temperature, and then to 300 K in a few ps. VASP, in r²SCAN at one k-point, with collinear spin from a ferromagnetic start, then relaxed each glass's atoms and volume at 0 K. So fast a quench leaves more disorder than a real glass has, and the composition may really crystallise or unmix.", "cell": "Number 1 of 4. One cell's values scatter about the glass's.", "atoms_in_the_cell": {"Co": 72, "Si": 18, "Ta": 10}, "structure": {"method": "A learned potential's quench, relaxed in r²SCAN by VASP.", "cubic_cell_side_angstrom": 10.49, "positions_angstrom": {"Co": [[4.16, 8.8, 5.93], [6.93, 6.58, 9.86], [1.71, 5.88, 1.25], [6.95, 6.14, 7.42], [7.67, 8.51, 8.02], [2.96, 3.06, 5.24], [2.18, 8.69, 3.99], [1.97, 6.23, 3.45], [4.86, 5.5, 8.75], [2.67, 10.47, 2.24], [8.64, 6.97, 6.01], [8.46, 7.74, 0.77], [0.5, 0.02, 3.15], [8.12, 9.45, 5.54], [7.14, 4.13, 6.04], [3.86, 5.06, 4.59], [3.28, 10.15, 7.66], [9.5, 9.69, 1.48], [4.77, 9.28, 1.9], [9.39, 3.12, 10.33], [7.96, 9.98, 10.13], [1.31, 4.82, 5.37], [6.41, 0.7, 4.24], [9.4, 4.77, 6.97], [4.85, 3.56, 7.14], [9.96, 5.97, 2.21], [6.55, 1.97, 7.63], [8.43, 0.24, 7.77], [8.45, 1.34, 1.51], [2.57, 2.16, 7.39], [0.96, 2.58, 9.34], [7.12, 9.76, 2.0], [1.62, 8.8, 6.41], [4.08, 1.8, 3.55], [0.65, 4.08, 3.05], [2.78, 7.97, 1.61], [6.16, 7.27, 2.04], [10.07, 0.44, 5.65], [2.18, 0.77, 9.87], [2.41, 6.26, 9.52], [0.32, 7.3, 0.08], [4.24, 7.5, 3.87], [5.28, 3.97, 2.55], [1.52, 8.7, 8.91], [4.55, 7.03, 0.12], [9.82, 2.06, 3.62], [7.06, 3.13, 0.92], [5.35, 3.12, 9.62], [6.01, 10.26, 8.72], [1.14, 9.64, 0.68], [7.55, 5.37, 2.1], [0.21, 6.81, 4.83], [6.15, 10.12, 6.48], [2.65, 6.87, 5.59], [4.84, 6.28, 6.4], [5.4, 7.97, 8.29], [9.9, 8.72, 7.05], [9.07, 6.7, 8.62], [5.84, 0.71, 0.31], [9.38, 2.45, 7.9], [3.69, 4.58, 0.45], [2.95, 4.96, 7.12], [0.6, 1.76, 1.33], [9.93, 0.77, 10.01], [7.41, 3.14, 3.52], [6.2, 8.78, 4.0], [0.46, 8.07, 2.47], [0.41, 2.66, 5.6], [2.89, 3.94, 2.68], [3.25, 7.5, 7.83], [4.57, 1.26, 6.07], [0.32, 5.01, 9.43]], "Si": [[3.1, 3.67, 9.04], [5.87, 5.0, 0.49], [0.92, 3.82, 7.5], [4.07, 5.97, 2.22], [6.01, 1.67, 2.3], [8.58, 0.07, 3.6], [4.32, 10.1, 4.04], [4.33, 1.34, 8.77], [8.97, 5.48, 0.17], [5.49, 3.08, 4.84], [9.77, 8.97, 9.33], [1.44, 3.78, 0.65], [9.12, 3.6, 2.02], [10.38, 8.97, 4.72], [1.77, 2.04, 3.31], [6.22, 8.68, 0.09], [7.65, 1.7, 9.63], [6.45, 7.86, 5.99]], "Ta": [[7.55, 4.19, 8.73], [6.31, 5.76, 4.3], [8.06, 1.89, 5.67], [9.1, 4.77, 4.47], [3.71, 9.36, 10.07], [0.7, 0.46, 7.81], [0.78, 6.51, 7.41], [3.72, 2.03, 0.96], [2.2, 0.46, 5.28], [8.41, 7.66, 3.4]]}}, "density": {"method": "The volume that VASP's r²SCAN gave after the learned potential's quench.", "known_error": "Against 31 measured amorphous metals it was 3% high on average, and its root-mean-square error in a change was 9%.", "g_per_cm3": 9.43}}